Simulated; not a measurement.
{"formula": "HgCr2S4", "space_group": "Fd-3m", "property": "the optical frequencies, with the atoms that move in each", "method": {"name": "lattice dynamics at Γ, starting from the crystal as relaxed in optB88-vdW", "program": "VASP 6.6.1", "run_in": "optB88-vdW", "as_run": ["VASP calculated the vibrations at Γ from displacements in optB88-vdW, for the relaxed crystal, in its magnetic order."], "in_general": "The harmonic frequencies at the zone centre of the primitive cell are calculated in the ground state's own method and magnetic order, for a metal or an insulator. They leave out the longitudinal shift, anharmonicity and the rest of the zone, so they can't show that a crystal is stable. Against 15 or more crystals' measurements, r²SCAN's and HSE06's highest frequency was typically 2 or 3% off, more if soft. Our DFT code gives the force constants, or VASP the forces on displaced atoms, from which our own scripts take them. The scripts impose the crystal's symmetry and the acoustic sum rule, and find the modes.", "caveats": ["The ground state's runs didn't search the filling of the open d or f shell, so a state of lower energy, perhaps with a gap, may have been missed."]}, "notes": ["VASP calculated the vibrations at Γ from displacements in optB88-vdW, for the relaxed crystal, in its magnetic order."], "values": {"lowest_optical_vibration_at_Γ_in_cm⁻¹": 62, "highest_vibration_at_Γ_without_the_longitudinal_shift_in_cm⁻¹": 370}, "structure": {"origin_choice": 2, "cell": {"a": 10.328}, "sites": [["Hg", "8a", 0.125, 0.125, 0.125], ["Cr", "16d", 0.5, 0.5, 0.5], ["S", "32e", 0.2666, 0.2666, 0.2666]], "relaxed_in": "optB88-vdW", "starting_structure": "a calculated one from the Materials Project"}, "notes_on_the_results": {"notes": ["Optical vibrations at Γ in cm⁻¹, each with the element that has the largest share of its kinetic energy: 62 (×3, 97% Hg), 70 (×3, 47% Hg), 123 (×3, 56% Cr), 196 (×2, 78% Cr), 225 (×3, 100% S), 225 (×3, 65% Cr), 243 (×2, 100% S), 258 (×3, 99% S), 282 (×3, 56% S), 284 (×2, 78% S), 293 (86% Cr), 306 (×3, 52% Cr), 320 (×3, 98% S), 342 (×3, 66% S), 362 (86% S), 370 (100% S).", "Each element's frequency in cm⁻¹, if one of its atoms moved in every primitive cell, all in step, with the other atoms held, as a root mean square over sites and directions: Hg 79, Cr 239 and S 269. The root mean square of all the frequencies at Γ, with the three acoustic ones as zero, is 242 cm⁻¹."]}, "run_times": {"this_calculation": ["VASP, optB88-vdW forces in one displaced cell for Γ phonons, 4 runs (14 atoms, 7×7×7 k-mesh, spin-polarised): 19 to 28 min each on 16 vCPUs, summing to 94 min."]}}